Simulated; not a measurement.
{"formula": "Fe3O4", "space_group": "Imma", "property": "core-level shift in X-ray photoemission", "of": {"line": "Fe 2p", "reference": "LaFePO, in space group 129"}, "method": {"name": "r²SCAN without a U or spin–orbit coupling, with a core electron lifted to the Fermi level on one atom in a supercell of 56 atoms, and the valence electrons relaxed (ΔSCF). Our own script subtracts the reference crystal's result", "program": "VASP 6.6.1", "known_error": "Our only tests on magnets were ten lines of Fe, Co, Ni, NiO, Co₃Sn₂S₂, CuBi₂O₄ and VN (to which r²SCAN gives moments), of which divalent Cu's lay 1.5 eV below the measured one, and the others from 0.7 below to 0.4 above, while in ionic oxides without moments most lines were about 1 eV too high."}, "notes": ["A positive shift is a higher binding energy than the reference's. The initial-state part is from the level's depth in the ground state, and the screening part is positive where the hole is screened less well than in the reference. Satellites, vibrations and surfaces are left out.", "The level's depth is from the crystal's own cell, and the screening part from two runs of the supercell with the same settings, with the hole and without. There the hole's atom is a species of its own, and the others may have softer PAW files.", "The reference was calculated at its structure as relaxed in r²SCAN.", "The remaining notes are on the crystal's structure and ground state.", "In our tests on oxides, the gap in r²SCAN with a U missed measured ones by 0.5 eV on average, and was about as often too wide as too narrow.", "r²SCAN+U can choose the wrong magnetic order, or give one to a crystal that really has none.", "With a U, an order of the d orbitals can distort a crystal far more than it really does."], "caution": "Some of these results are doubtful; see the notes after them.", "structure": {"cell": {"a": 5.914, "b": 5.979, "c": 8.506}, "sites": [["Fe", "4a", 0, 0, 0], ["Fe", "4c", 0.25, 0.25, 0.25], ["Fe", "4e", 0, 0.25, 0.6309], ["O", "8h", 0, 0.0041, 0.2382], ["O", "8i", 0.2358, 0.25, 0.9982]], "relaxed_in": "r²SCAN+U (U = 2.5 eV on Fe)", "starting_structure": "a measured one from the Crystallography Open Database"}, "values": {"binding_energy_shift_eV": null, "counted_from": "the Fermi level", "reference_counted_from": "the Fermi level"}, "ground_state": {"method": "r²SCAN+U", "program": "our DFT code", "energy_above_hull_meV_per_atom": 0, "magnetic_order": "ferrimagnetic"}, "notes_on_the_results": {"notes": ["With the hole, its atom's moment went from 3.6 to −2.6 μB, which is more than an electron that screens it could do. The electrons have probably ended in another spin state, so these numbers aren't counted as this crystal's values.", "These are the figures that aren't counted. Fe1: 707.49 eV, which is 0.69 higher than in LaFePO: +1.97 from the level's depth in the ground state, and −1.28 from the screening of the hole. Fe2: 708.04 eV, which is 1.24 higher than in LaFePO: +1.70 from the level's depth in the ground state, and −0.45 from the screening of the hole. Fe3: 708.17 eV, which is 1.37 higher than in LaFePO: +2.63 from the level's depth in the ground state, and −1.26 from the screening of the hole. Their mean over the atoms is 707.90 eV, which is 1.10 higher than in LaFePO: +2.10 from the level's depth in the ground state, and −1.00 from the screening of the hole.", "The spins were started in the crystal's ferrimagnetic order, but without its U. The reference, LaFePO, is calculated with no moments allowed, so any shift includes what the moments themselves do. The calculated moment on Fe, if it is real, would split the line into a multiplet. That is left out, since the level is averaged over both spins, so a spectrum's tallest peak may lie elsewhere. The hole changes its atom's valence moment from 3.7 to 2.4 μB at Fe1 and from 3.6 to 2.2 μB at Fe3. A real line then has satellites, and this is the energy of its best screened part.", "Its ground state has a gap, but any that it has in VASP's r²SCAN is too narrow to be told from none on this mesh, so it is treated as a metal.", "The remaining notes are on the crystal's structure and ground state.", "The crystal's relaxation began in space group Fd-3m with 14 atoms in the primitive cell, and didn't keep that symmetry."]}, "run_times": {"this_property": ["VASP, r²SCAN ground state with its core levels, 2 runs: 5.4 min (14 atoms, 245 k-points, spin-polarised) and 13 min (8 atoms, 648 k-points) on 16 vCPUs (AMD EPYC).", "VASP, r²SCAN ΔSCF core-level binding energy from a ground state and a core-hole run, 4 runs: from 51 min (64 atoms, 3×3×3 k-mesh) to 4.9 h (56 atoms, 36 k-points, spin-polarised) on 16 vCPUs, summing to 9.6 h.", "Together these used 159 vCPU-hours.", "Its runs, timed or not, include those on its reference."]}}